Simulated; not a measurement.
{"formula": "Mg3Rh2PdIn3", "space_group": "P-62m", "property": "orbital make-up of the electronic states", "method": {"name": "r²SCAN, with Löwdin's projections of the states", "program": "our DFT code", "known_error": "In our tests on 61 crystals, our DFT code and VASP agreed within 0.05 eV on a centre and 1 point on a share nine times in ten, but another choice of orbitals often changes a share by 10 to 60% of itself, and typically moves a centre by 0.1 eV, or by 0.3 for an early metal's d and 0.7 for a metal's p."}, "notes": ["Our DFT code projects the states on free atoms' orbitals, made orthogonal by Löwdin's method, and our own script averages over energy, so counts and shares are approximate.", "A shell's centre is the mean energy of the middle 80% of its filled states, over all its element's atoms, and its marks are the means around their 10% and 90% points. Its count includes its share of the bonds, so a formally empty shell has one too.", "Energies are from the Fermi level, and states are counted down to −12 eV, or −17 for In 5s and In 5p. A shell may have gaps between its marks, so its centre is a mean and needn't be a level. Weight in a distant band can pull a mark far out, and the centre too.", "Densities of states are of both spins, and are converged to about 5%, except beside narrow peaks and in dips. Those at the Fermi level are averaged over about 0.1 eV, so beside a steep edge they take in its tail.", "The rest of the states lies in shells that aren't named, such as most elements' outer s, or in no orbital, as between the atoms. Most metals' empty p shells aren't projected on, so their neighbours' counts and shares take in part of that weight.", "These states are calculated without spin–orbit coupling, which would split In 5p."], "values": {"filled_shells": {"Rh 4d": {"electrons_per_atom": 8.6, "centre_eV": -2.17, "lower_mark_eV": -3.7, "upper_mark_eV": -1.0}, "Pd 4d": {"electrons_per_atom": 9.6, "centre_eV": -3.43, "lower_mark_eV": -4.4, "upper_mark_eV": -2.4}, "In 5s": {"electrons_per_atom": 1.3, "centre_eV": -6.1, "lower_mark_eV": -8.3, "upper_mark_eV": -2.0}, "In 5p": {"electrons_per_atom": 2.5, "centre_eV": -3.2, "lower_mark_eV": -6.5, "upper_mark_eV": -0.5}}, "states_at_the_fermi_level_per_eV_per_atom": 0.4, "mean_states_per_eV_per_atom_in_ranges_from_the_fermi_level": {"−1.5 to 0 eV": 0.54, "−0.3 to 0 eV": 0.42, "0 to 0.3 eV": 0.44, "0 to 1.5 eV": 0.3}, "shares_at_the_fermi_level_percent": {"In 5p": 39, "Rh 4d": 33, "In 5s": 7, "Pd 4d": 3, "the rest": 18}, "states_at_the_fermi_level_per_eV_per_atom_of_its_element": {"Rh 4d": 0.59, "Pd 4d": 0.096, "In 5s": 0.083, "In 5p": 0.46}}, "structure": {"cell": {"a": 7.597, "c": 3.183}, "sites": [["Mg", "3f", 0.2798, 0, 0], ["Rh", "2c", "1/3", "2/3", 0], ["Pd", "1b", 0, 0, 0.5], ["In", "3g", 0.6162, 0, 0.5]], "relaxed_in": "r²SCAN", "starting_structure": "a calculated one from the Alexandria database"}, "ground_state": {"method": "r²SCAN", "program": "our DFT code", "energy_above_hull_meV_per_atom": 65, "magnetic_order": "none"}, "notes_on_the_results": {"notes": ["Within 1.5 eV of the Fermi level the density of states, per eV and atom and averaged over about 0.1 eV, is highest (1.04) at −1.45 eV. Within 1.5 eV of the Fermi level it is lowest (0.15) at +1.00 eV."]}, "run_times": {"this_property": ["Our DFT code, r²SCAN single point with density of states (9 atoms, 396 k-points, 2,100-point k-mesh for the density of states): 21 s on 16 vCPUs (AMD EPYC)."]}}